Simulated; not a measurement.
{"formula": "CoAl2", "space_group": "Fd-3m", "property": "relaxed structure and formation energy", "method": {"name": "r²SCAN", "program": "dft", "known_error": "On alloys and other crystals with few anions or none in our tests, it missed measured formation enthalpies by 0.05 eV per atom and volumes by 1.5% on average. Its competing phases and elements may have used one too. Put on one zero, their energies agreed within 0.13 meV per atom in nine of ten, but about one magnetic run in fifty ended in another state."}, "notes": ["A learned potential took the relaxation's first steps, and DFT finished it. No distortion of lower symmetry was looked for, except any that an order of spins or orbitals brings, so the crystal may be unstable against one.", "The hull is built from a list of measured and predicted phases of these elements, in the same method. Most of those were relaxed by a learned potential and then loosely by DFT, which in a few left the potential's cell as it was.", "In our tests the cohesive energies of 22 transition metals missed by 0.4 eV per atom on average, and a compound carries its elements' errors in proportion.", "The states at the Fermi level are averaged over about 0.1 eV.", "A label such as Al1 counts that element's sites, in the structure's order.", "The formation energy is relative to ferromagnetic fcc Co (lower in r²SCAN than its usual form) and fcc Al.", "r²SCAN puts the magnetic metals Cr, Fe and Co too low in energy beside many of their compounds, so one that has been made can seem unstable, most of all where that element is among its competing phases. In our tests, the formation energies of CoSb, Co₂P, Zr₂Co, HfCo₂, FeGe, FeSi and Cr₃Si lay about 0.1 to 0.2 eV per atom above measured ones, but those of Pt's alloys with Cr or Fe (CrPt₃, FePt, FePt₃ and Fe₃Pt) lay about as far below."], "structure": {"origin_choice": 2, "cell": {"a": 10.777}, "sites": [["Co", "32e", 0.2185, 0.2185, 0.2185], ["Al", "16c", 0, 0, 0], ["Al", "48f", 0.4257, 0.125, 0.125]], "relaxed_in": "r²SCAN", "before_relaxation": {"source": "a calculated one from the Alexandria database", "space_group": "Fd-3m", "origin_choice": 2, "cell": {"a": 10.87}, "sites": [["Co", "32e", 0.2194, 0.2194, 0.2194], ["Al", "16c", 0, 0, 0], ["Al", "48f", 0.4263, 0.125, 0.125]]}}, "values": {"formation_energy_eV_per_atom": -0.391, "energy_above_hull_meV_per_atom": 45, "cohesive_energy_eV_per_atom": 4.36, "band_gap_eV": 0.0, "states_at_fermi_level_per_eV_per_atom": 0.5, "unenhanced_sommerfeld_coefficient_mJ_per_K2_per_mol_of_atoms": 1.19, "density_g_per_cm3": 4.79, "volume_Å3_per_atom": 13.04, "magnetic_order": "none", "dimensions_of_bonding": 3, "is_polar": false, "nearest_neighbours_Å": {"Co–Al": 2.4}, "neighbours": {"Co": "9 Al (3 at 2.40, 3 at 2.43 and 3 at 2.65 Å) and 3 Co at 2.85 Å [icosahedron]", "Al1": "6 Co at 2.40 Å and 6 Al at 2.69 Å [icosahedron]", "Al2": "4 Co (2 at 2.43 and 2 at 2.65 Å) and 10 Al (2 at 2.69, 4 at 2.80 and 4 at 3.04 Å)"}, "lowest_mixture_of_other_formulas": [{"formula": "Co2Al5", "space_group": "P6_3/mmc", "share_of_atoms": 0.778, "formation_energy_eV_per_atom": -0.408, "structure_is_from": "the Materials Project"}, {"formula": "CoAl", "space_group": "Pm-3m", "share_of_atoms": 0.222, "formation_energy_eV_per_atom": -0.537, "structure_is_from": "the Materials Project"}], "energy_above_that_mixture_meV_per_atom": 45}, "notes_on_the_results": {"notes": ["Learned potentials relaxed some other structures of this formula and put them higher, and DFT didn't calculate them. The nearest is in space group Fddd, and is estimated to lie about 65 meV per atom higher.", "The relaxed crystal is itself among the listed phases, one from Alexandria.", "No lower state came from starting with parallel or opposed spins."]}, "run_times": {"relaxation_and_ground_state": ["The learned potential PET-OMat, first guess at the structure, which DFT may not use (24 atoms): 11 s on 4 vCPUs (Intel Xeon).", "r²SCAN single point, 10 runs (24 atoms): from 10 s (3×3×3 k-mesh, spin-polarised) to 54 s (7×7×7 k-mesh) on 4 vCPUs, summing to 4.5 min.", "r²SCAN single point, 2 runs (48 atoms, 64 k-points, spin-polarised, light settings): 12 s to 2.5 min each on 16 vCPUs.", "r²SCAN relaxation (24 atoms, 5×5×5 k-mesh, 7 steps): 13 s on 4 vCPUs (AMD EPYC 9R45).", "r²SCAN single point with band energies (24 atoms, 5×5×5 k-mesh, bands at 47 k-points): 9 s on 16 vCPUs (Intel Xeon).", "Together these used 65 vCPU-minutes."]}}